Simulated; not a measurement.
{"formula": "BaCa4Pd5", "space_group": "P4/mmm", "property": "electric field gradients and quadrupole couplings", "method": {"name": "r²SCAN", "program": "our DFT code", "known_error": "In our tests on 74 crystals, 83 quadrupole couplings of various elements lay typically 10% from the measured ones, and within 25% four times in five, though small ones can be far off."}, "notes": ["The gradients are for atoms at rest. Vzz is the tensor's principal value of largest size. A coupling is the size of eQVzz/h, for the isotope's tabulated quadrupole moment Q (Stone, IAEA, INDC(NDS)-0833, 2021). A site's number counts its element's sites in the structure's order."], "caution": "Some of these results are doubtful; see the notes after them.", "structure": {"cell": {"a": 3.575, "c": 17.864}, "sites": [["Ba", "1a", 0, 0, 0], ["Ca", "2g", 0, 0, 0.211], ["Ca", "2g", 0, 0, 0.4036], ["Pd", "1d", 0.5, 0.5, 0.5], ["Pd", "2h", 0.5, 0.5, 0.1239], ["Pd", "2h", 0.5, 0.5, 0.3077]], "relaxed_in": "r²SCAN", "starting_structure": "a calculated one from the Alexandria database"}, "values": {"sites": {"Ba": {"Vzz_1e21_V_per_m2": -11.2, "asymmetry": 0.0, "Vzz_axis": "along c", "isotope": "137Ba", "quadrupole_coupling_size_MHz": 63.7, "highest_NQR_line_MHz": 31.9}, "Ca1": {"Vzz_1e21_V_per_m2": 0.8, "asymmetry": 0.0, "isotope": "43Ca", "quadrupole_coupling_size_MHz": 0.79, "highest_NQR_line_MHz": 0.169}, "Ca2": {"Vzz_1e21_V_per_m2": 0.56, "asymmetry": 0.0, "isotope": "43Ca", "quadrupole_coupling_size_MHz": 0.555, "highest_NQR_line_MHz": 0.119}, "Pd1": {"Vzz_1e21_V_per_m2": -1.95, "asymmetry": 0.0, "isotope": "105Pd", "quadrupole_coupling_size_MHz": 31.2, "highest_NQR_line_MHz": 9.35}, "Pd2": {"Vzz_1e21_V_per_m2": null}, "Pd3": {"Vzz_1e21_V_per_m2": -1.65, "asymmetry": 0.0, "isotope": "105Pd", "quadrupole_coupling_size_MHz": 26.4, "highest_NQR_line_MHz": 7.92}}}, "ground_state": {"method": "r²SCAN", "program": "our DFT code", "energy_above_hull_meV_per_atom": 39, "magnetic_order": "none"}, "notes_on_the_results": {"notes": ["In 10²¹ V/m², Vzz comes out as −0.24 (asymmetry 0.00) at Pd2. That isn't given as a value, since it changes much with the k-points.", "The gradient at Pd1 and Pd3 is what is left of large parts that cancel. In our repeats of gradients over 0.3 × 10²¹ V/m² that passed our other checks, our DFT code's and VASP's sizes differed by over a quarter at 3 of 36 sites of Pd and 12 of 55 of Pt.", "At Ca1, Ca2, Pd1 and Pd3, a coarser mesh of k-points may change the gradient by up to a quarter, or by 0.04 × 10²¹ V/m² where it is small."]}, "run_times": {"this_property": ["Our DFT code, r²SCAN single point with electric field gradients, 2 runs (10 atoms): 15 s (900 k-points) and 18 s (1,734 k-points) on 16 vCPUs (AMD EPYC)."]}}